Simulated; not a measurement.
{"formula": "Rh6Zn5B", "space_group": "Immm", "property": "optical response and colour of a metal", "method": {"name": "r²SCAN", "program": "dft", "known_error": "In our tests on 21 metals, its reflectance near 633 nm missed the measured one by 4 percentage points in the median, but by 19 to 28 in copper, TiN and AuAl₂, and in an earlier test by 38 in VN."}, "notes": ["The spectrum is that of independent particles, without local fields or spin–orbit coupling. The free electrons' damping isn't calculated, but taken as 0.1 eV. The transitions between bands are smeared by 0.1 eV, and their lifetimes, which would smooth peaks and dips, are left out.", "A reflectance is a flat surface's at normal incidence, and the colour is that of its mirror reflection in daylight. They and ε are means over polarisations. The film is free-standing and has that mean ε, and the sunlight is AM1.5G. The sphere is far smaller than the wavelength, and a value for a range is a mean over photon energy.", "The lowest plasmon is taken as the first energy at which ε₁ rises through zero with an ε₂ under 2, or under 5 if that zero is sharp. The strongest peak of energy loss can lie far higher. Over 8 eV ε₁ often grazes zero, so the plasmon can be many eV wide, and another zero could have counted. Its energy hasn't been tested against measurement."], "values": {"unscreened_plasma_energy_of_free_electrons_eV": 5.6, "least_unscreened_plasma_energy_over_polarisations_eV": 5.19, "polarisation_of_plasmon_and_onset": "along a", "lowest_plasmon_eV": 16.99, "interband_onset_eV": null, "reflectance_percent": {"450 nm": 49, "550 nm": 51, "633 nm": 49, "650 nm": 49}, "permittivity_at_633_nm": {"ε1": 0.14, "ε2": 15}, "interband_ε2": {"0.5 eV": 66, "0.75 eV": 34, "1 eV": 20, "1.25 eV": 14, "1.5 eV": 12, "2 eV": 15, "3 eV": 13, "5 eV": 5.1}, "colour_CIELAB": {"L*": 76, "a*": -2, "b*": 1, "C*": 2}, "sunlight_absorbed_by_an_opaque_piece_percent": 38, "daylight_through_a_10_nm_film_percent": 27, "width_of_hyperbolic_range_eV": 0.0, "absorption_of_a_small_sphere_in_water_um2_per_um3": {"400 to 700 nm": 18, "700 to 1350 nm": 7.2}, "mean_interband_ε2_from_800_to_2500_nm": 26}, "structure": {"cell": {"a": 4.154, "b": 5.971, "c": 12.309}, "sites": [["Rh", "4g", 0, 0.2779, 0], ["Rh", "8l", 0, 0.2317, 0.3461], ["Zn", "2b", 0, 0.5, 0.5], ["Zn", "4i", 0, 0, 0.1639], ["Zn", "4j", 0.5, 0, 0.3171], ["B", "2c", 0.5, 0.5, 0]], "relaxed_in": "r²SCAN", "starting_structure": "a calculated one from the Alexandria database"}, "ground_state": {"method": "r²SCAN", "program": "dft", "energy_above_hull_meV_per_atom": 83, "magnetic_order": "none"}, "notes_on_the_results": {"notes": ["The free electrons' plasma energy is 5.60 eV (6.0 along a, 5.5 along b and 5.2 along c). The plasmon is given for light polarised along a, where the crystal conducts best. That polarisation's ε₁ first rises through zero at 4.76 eV, but with an ε₂ of 5.3 that is too damped to count as a plasmon. The lowest zero that is sharp, or has little loss, is the plasmon at 16.99 eV.", "Up to 8 eV, the mean ε₂ of the transitions between bands has local peaks of 16 at 2.3 eV and 7.9 at 6.1 eV. For light polarised along a, the ε₂ of the transitions between bands is already over 1 at 0.3 eV, the lowest energy that is looked at, so no onset is given. A clear window, in which it stays under 1 just above the plasmon, is looked for only where the plasmon lies under 5 eV.", "At 633 nm, by axis, ε is −0.63 + 14i along a, 2.3 + 17i along b and −1.2 + 15i along c. Depending on the polarisation, it reflects 48% along a, 48% along b and 51% along c, a contrast of 3 points.", "Between 0.5 and 5 eV, a small sphere of it in water absorbs with its most prominent peak at 4.64 eV, where its cross-section for each volume is 68 μm² per μm³ and ε is −0.95 + 5.4i for the polarisation that absorbs most. The sphere's plasmon needs ε₁ near −3.5 and a small ε₂.", "From 1.75 eV to 2.29 eV, ε₁ is negative for one polarisation and positive for another, and that is the widest of several such stretches. But to count as hyperbolic it has to be larger in size than ε₂ in both, and no such range is 0.05 eV wide. Within that stretch it comes nearest at 1.86 eV, where ε is −1.4 + 13i along a, 1.7 + 15i along b and −1.7 + 15i along c."]}, "run_times": {"this_property": ["r²SCAN single point with independent-particle optics (12 atoms, 432 k-points, 164 bands, k·p interpolation between the k-points): 4.7 min on 4 vCPUs (Intel Xeon)."]}}